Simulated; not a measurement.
{"material": "Pnma Co₂Si(100) on P4₂/mnm IrO₂(110)", "family": "joints between two conductors", "design": {"substrate": "IrO2", "film": "Co2Si", "fit": 1}, "method": "One abrupt interface between two stoichiometric slabs in vacuum, at 0 K, with the film strained to the substrate. Indices are on the axes of each space group's standard setting. Each crystal was relaxed beforehand in r²SCAN+rVV10 in VASP. The learned potential PET-MAD ranked its faces and endings, and with D3 chose the arrangement, and but for magnetic metals and some other magnets set the film's thinning and inner displacements and each slab's far face, which DFT holds as they are. r²SCAN+rVV10 in our DFT code (PAW, 480 eV, dipole correction) relaxed up to 6 Å on each side of the interface, and the same atoms of each slab alone, for up to three pairs of endings. The values are those of the pair with the highest work of separation less the cost of its two cuts, which is the potential's less what the bare slabs gain in DFT.", "check_against_measurements": {"summary": "The works were compared with published values for 30 pairs. The 6 pairs of solid elements, whose values rest on estimated surface energies, were 0.27 J/m² off (root mean square), but the 24 of a metal on a carbide, nitride or boride, mostly measured as liquid drops and then raised by 28% (the median by which the solid metals' calculated surface energies exceed their liquids' measured surface tensions), were 1.3 J/m² too high on average, and their differences hardly beat predicting none (1.15 against 1.26 J/m²). The work functions of 41 faces, nearly all of elements, were 0.31 eV off, and 0.11 eV too low on average. Works between other compounds, and the distance, are unchecked. About a fifth of the library was added after this comparison: most of its magnets, ordered alloys and semimetals, every crystal of over 24 atoms, and those with Pr, Nd or a noble gas.", "properties": {"work of separation": {"bar": "missed, with an error in a change of 1.18 J/m², against a bar of 0.45 and 1.44 for predicting no change", "least_change_taken_as_resolved": "1.45 J/m²"}, "contact potential": {"bar": "missed, with an error in a change of 0.41 eV, against a bar of 0.30 and 0.82 for predicting no change", "least_change_taken_as_resolved": "0.45 eV"}}}, "warnings": ["Co₂Si is taken to have no magnetic order, and so has no spin here, whether or not r²SCAN would give it a moment.", "Nothing tests how far the two crystals would react in time, or whether this interface could be grown. Other faces, endings or oxygen contents can give very different values."], "substrate": {"formula": "IrO2", "space_group": "P4_2/mnm", "lattice_lengths_A": [4.47, 4.47, 3.159], "face": "(110)", "cells_in_the_ending": 1, "outer_planes_before_relaxing": "O, Ir₂O₂ at 1.2 Å, O at 2.4 Å", "on_the_relaxed_bare_face": "each element's outermost atom lies at a depth of 0.0 Å for O and 1.2 Å for Ir", "bare_work_function_eV": 6.05}, "film": {"formula": "Co2Si", "space_group": "Pnma", "lattice_lengths_A": [4.798, 3.659, 6.982], "face": "(100)", "cells_in_the_ending": 1, "outer_planes_before_relaxing": "Co, Co at 0.4 Å, CoSi at 1.1 Å, CoSi at 1.7 Å", "on_the_relaxed_bare_face": "each element's outermost atom lies at a depth of 0.0 Å for Co and 0.8 Å for Si", "note": "The lattice lengths are the unstrained crystal's, and the bare levels the strained film's.", "bare_work_function_eV": 4.07}, "fit": "4 cells of Co₂Si(100) on 5 of IrO₂(110), with [010] along [1-11], in 99.8 Å² and 240 atoms; the film is strained by +1.2% and −3.4% in the plane and +1.2% along its normal", "values": {"work_of_separation_J_per_m2": 3.55, "shortest_distance_across_A": 1.77, "contact_potential_eV": -1.98}, "standard_errors": {}, "definitions": {"work_of_separation_J_per_m2": "The energy to part the interface into two relaxed slabs, with the film still strained.", "shortest_distance_across_A": "The shortest distance between an atom of the substrate and one of the film.", "contact_potential_eV": "The film's work function less the substrate's, on the bare faces that join."}, "search": ["the learned potential PET-MAD, with D3's dispersion, relaxed 30 placings of 3 pairs of endings, and has a work of separation of 3.52 J/m² for this one", "IrO₂ ends, before relaxing and in one cell of its face, in O, Ir₂O₂ at 1.2 Å, O at 2.4 Å", "Co₂Si ends, before relaxing and in one cell of its face, in Co, Co at 0.4 Å, CoSi at 1.1 Å, CoSi at 1.7 Å"], "other_endings": ["in the same DFT with Co₂Si ending in Co, CoSi at 0.7 Å, CoSi at 1.3 Å, Co at 2.0 Å, which ranks 0.18 J/m² behind: contact potential −1.65 eV and work of separation 3.23 J/m², with a bare work function of 4.40 eV for Co₂Si and Si–O nearest across (its joined cell's furthest atom, of Co, moved 0.42 Å)", "in the same DFT with Co₂Si ending in CoSi, CoSi at 0.7 Å, Co at 1.4 Å, Co at 1.8 Å, which ranks 0.78 J/m² behind: contact potential −1.33 eV and work of separation 2.78 J/m², with a bare work function of 4.72 eV for Co₂Si and Si–O nearest across (its joined cell's furthest atom, of Si, moved 0.82 Å)"], "bonding": "shortest distance across 1.77 Å (Si–O, the film's atom first); contacts within 1.17 times their covalent radii and 0.7 Å of both atoms' shortest: Si–O 2.0 per nm² at 1.77–1.82 Å, Co–O 14.0 per nm² at 1.87–2.11 Å, Co–Ir 6.0 per nm² at 2.51–3.08 Å, Si–Ir 1.0 per nm² at 2.61 Å", "structure": {"cell_A": [[3.159, 6.322, 0.0], [-12.635, 6.322, 0.0], [0.0, 0.0, 38.4]], "symbols": "O Ir Ir O O O O Ir Ir O O O O Ir Ir O O O O Ir Ir O O O O Ir Ir O O O O Ir Ir O O O O Ir Ir O O O O Ir Ir O O O O Ir Ir O O O O Ir Ir O O O O Ir Ir O O O O Ir Ir O O O O Ir Ir O O O O Ir Ir O O O O Ir Ir O O O O Ir Ir O O O O Ir Ir O O O O Ir Ir O O O O Ir Ir O O O O Ir Ir O O O Co Si Si Co Co Co Co Si Si Co Co Co Co Si Si Co Co Co Co Si Si Co Co Co Co Si Si Co Co Co Co Si Si Co Co Co Co Si Si Co Co Co Co Si Si Co Co Co Co Si Si Co Co Co Co Si Si Co Co Co Co Si Si Co Co Co Co Si Si Co Co Co Co Si Si Co Co Co Co Si Si Co Co Co Co Si Si Co Co Co Co Si Si Co Co Co Co Si Si Co Co Co Co Si Si Co Co Co Co Si Si Co Co Co Co Si Si Co Co Co", "substrate_atoms": 120, "positions_from_the_learned_potential_A": [[-9.48, 6.34, 7.2], [-9.48, 9.5, 8.43], [-7.9, 6.34, 8.35], [-7.9, 8.3, 8.31], [-7.9, 10.7, 8.31], [-9.48, 6.33, 9.6], [-9.48, 9.46, 10.35], [-9.48, 6.32, 11.54], [-7.9, 9.48, 11.55], [-7.9, 11.43, 11.53], [-7.9, 7.53, 11.54], [-9.48, 9.48, 12.77], [-9.48, 6.32, 13.51], [-9.47, 9.48, 14.7], [-7.9, 6.31, 14.74], [-7.9, 8.26, 14.71], [-7.9, 10.69, 14.71], [-9.47, 6.27, 15.98], [-9.44, 9.48, 16.63], [-9.5, 6.31, 18.06], [-7.88, 9.38, 17.86], [-7.89, 11.35, 18.17], [-7.9, 7.47, 17.88], [-9.48, 9.26, 19.03], [-6.32, 6.34, 7.2], [-6.32, 9.5, 8.43], [-4.74, 6.34, 8.35], [-4.74, 8.3, 8.31], [-7.9, 4.38, 8.31], [-6.32, 6.33, 9.6], [-6.32, 9.46, 10.35], [-6.32, 6.32, 11.54], [-4.74, 9.48, 11.55], [-7.9, 5.11, 11.53], [-4.74, 7.53, 11.54], [-6.32, 9.48, 12.77], [-6.32, 6.32, 13.51], [-6.32, 9.48, 14.7], [-4.73, 6.33, 14.73], [-4.73, 8.27, 14.71], [-7.9, 4.37, 14.72], [-6.31, 6.32, 15.93], [-6.31, 9.45, 16.63], [-6.3, 6.31, 17.96], [-4.74, 9.46, 17.82], [-7.9, 5.09, 18.08], [-4.7, 7.51, 18.15], [-6.27, 9.26, 19.13], [-3.16, 6.34, 7.2], [-6.32, 3.18, 8.43], [-1.58, 6.34, 8.35], [-1.58, 8.3, 8.31], [-4.74, 4.38, 8.31], [-3.16, 6.33, 9.6], [-3.16, 9.46, 10.35], [-3.16, 6.32, 11.54], [-4.74, 3.16, 11.55], [-4.74, 5.11, 11.53], [-1.58, 7.53, 11.54], [-3.16, 9.48, 12.77], [-3.16, 6.32, 13.51], [-6.31, 3.16, 14.71], [-1.58, 6.33, 14.76], [-1.58, 8.27, 14.72], [-4.74, 4.38, 14.71], [-3.16, 6.37, 15.96], [-6.31, 3.16, 16.65], [-3.12, 6.29, 18.05], [-4.75, 3.21, 17.88], [-4.71, 5.14, 17.87], [-1.58, 7.57, 18.21], [-6.39, 3.3, 19.2], [-0.0, 0.02, 7.2], [-0.0, 3.18, 8.43], [-11.06, 6.34, 8.35], [-11.06, 8.3, 8.31], [1.58, 4.38, 8.31], [-0.0, 0.01, 9.6], [-0.0, 3.14, 10.35], [-9.48, 12.64, 11.54], [-11.06, 9.48, 11.55], [1.58, 5.11, 11.53], [-11.06, 7.53, 11.54], [0.0, 3.16, 12.77], [0.0, 0.0, 13.51], [-0.0, 3.16, 14.7], [-11.06, 6.31, 14.76], [-11.06, 8.26, 14.73], [1.58, 4.37, 14.72], [3.13, 6.28, 16.0], [-0.0, 3.15, 16.63], [-9.46, 12.6, 18.09], [-11.03, 9.4, 17.8], [1.56, 5.04, 18.25], [-11.07, 7.47, 17.84], [0.04, 3.13, 19.05], [-0.0, 6.34, 7.2], [-3.16, 3.18, 8.43], [1.58, 6.34, 8.35], [-1.58, 1.98, 8.31], [-1.58, 4.38, 8.31], [-0.0, 6.33, 9.6], [-3.16, 3.14, 10.35], [0.0, 6.32, 11.54], [-1.58, 3.16, 11.55], [-1.58, 5.11, 11.53], [-1.58, 1.21, 11.54], [-3.16, 3.16, 12.77], [0.0, 6.32, 13.51], [-3.16, 3.16, 14.72], [1.58, 6.32, 14.76], [-1.58, 1.95, 14.73], [-1.58, 4.38, 14.73], [0.02, 6.35, 16.01], [-3.18, 3.15, 16.67], [0.0, 6.33, 18.12], [-1.58, 3.21, 17.83], [-1.55, 5.14, 17.84], [-1.55, 1.24, 18.23], [-3.16, 3.37, 19.15], [-3.42, 6.84, 31.2], [-1.42, 5.84, 31.08], [2.62, 5.79, 30.57], [0.51, 6.85, 30.46], [-1.59, 7.9, 29.93], [1.04, 4.61, 29.54], [-1.09, 5.67, 28.84], [-3.19, 6.73, 28.81], [0.79, 6.71, 28.22], [-9.77, 11.99, 28.15], [-1.3, 7.75, 27.51], [0.72, 4.77, 27.1], [-3.44, 6.85, 26.5], [-1.37, 5.81, 26.34], [2.58, 5.81, 25.86], [0.51, 6.85, 25.72], [-1.68, 7.92, 25.07], [1.09, 4.59, 24.72], [-1.1, 5.66, 24.06], [-3.15, 6.71, 23.85], [0.76, 6.74, 23.45], [-9.77, 11.99, 23.32], [-1.28, 7.74, 22.58], [0.71, 4.77, 22.35], [-3.51, 6.93, 21.58], [-1.32, 5.73, 21.53], [2.57, 5.83, 20.96], [0.55, 6.89, 21.04], [-1.74, 7.33, 20.05], [0.69, 4.74, 19.98], [-9.74, 10.0, 31.2], [-7.74, 9.0, 31.08], [-3.7, 8.95, 30.57], [-5.81, 10.01, 30.46], [-7.91, 11.06, 29.93], [-5.27, 7.77, 29.54], [-7.41, 8.83, 28.84], [-9.51, 9.89, 28.81], [-5.53, 9.87, 28.22], [-3.45, 8.83, 28.15], [-7.62, 10.92, 27.51], [-5.6, 7.93, 27.1], [-9.76, 10.01, 26.5], [-7.68, 8.97, 26.34], [-3.73, 8.97, 25.86], [-5.81, 10.02, 25.72], [-7.98, 11.09, 25.09], [-5.22, 7.74, 24.69], [-7.4, 8.83, 24.04], [-9.43, 9.86, 23.89], [-5.54, 9.89, 23.43], [-3.44, 8.85, 23.28], [-7.54, 11.01, 22.59], [-5.59, 7.95, 22.31], [-9.78, 10.08, 21.66], [-7.81, 9.05, 21.57], [-3.65, 9.05, 20.86], [-5.91, 9.96, 20.86], [-8.04, 11.4, 20.05], [-5.41, 7.71, 19.93], [-5.0, 3.68, 31.2], [-3.0, 2.68, 31.08], [1.04, 2.63, 30.57], [-1.07, 3.69, 30.46], [-3.17, 4.74, 29.93], [-0.53, 1.44, 29.54], [-2.67, 2.51, 28.84], [-4.77, 3.56, 28.81], [-0.79, 3.55, 28.22], [-11.35, 8.83, 28.15], [-2.88, 4.59, 27.51], [-0.86, 1.61, 27.1], [-5.02, 3.69, 26.5], [-2.94, 2.65, 26.34], [1.0, 2.65, 25.86], [-1.07, 3.69, 25.72], [-3.25, 4.8, 25.1], [-0.5, 1.42, 24.72], [-2.69, 2.51, 24.09], [-4.74, 3.55, 23.98], [-0.8, 3.52, 23.49], [-11.33, 8.83, 23.39], [-2.89, 4.56, 22.68], [-0.82, 1.55, 22.35], [-4.96, 3.67, 21.74], [-3.19, 2.69, 20.79], [0.98, 2.69, 21.19], [-1.17, 3.58, 21.23], [-3.16, 5.02, 20.28], [-0.7, 1.51, 19.95], [-11.32, 6.84, 31.2], [-9.32, 5.84, 31.08], [-5.28, 5.79, 30.57], [-7.39, 6.85, 30.46], [-9.49, 7.9, 29.93], [-6.85, 4.61, 29.54], [-8.98, 5.67, 28.84], [-11.09, 6.73, 28.81], [-7.11, 6.71, 28.22], [-5.03, 5.67, 28.15], [-9.2, 7.75, 27.51], [-7.18, 4.77, 27.1], [-11.34, 6.85, 26.5], [-9.26, 5.81, 26.34], [-5.31, 5.81, 25.86], [-7.39, 6.85, 25.72], [-9.56, 7.94, 25.11], [-6.82, 4.59, 24.69], [-8.98, 5.67, 24.1], [-11.06, 6.7, 23.94], [-7.11, 6.68, 23.46], [-5.04, 5.66, 23.29], [-9.22, 7.67, 22.69], [-7.19, 4.71, 22.2], [-11.35, 6.89, 21.67], [-9.31, 5.87, 20.99], [-5.34, 5.74, 20.98], [-7.39, 6.93, 21.16], [-9.57, 8.02, 20.34], [-7.24, 5.02, 19.85]], "relaxed_positions_A": [[-9.48, 6.34, 7.2], [-9.48, 9.5, 8.43], [-7.9, 6.34, 8.35], [-7.9, 8.3, 8.31], [-7.9, 10.7, 8.31], [-9.48, 6.33, 9.6], [-9.48, 9.46, 10.35], [-9.48, 6.32, 11.54], [-7.9, 9.48, 11.55], [-7.9, 11.43, 11.53], [-7.9, 7.53, 11.54], [-9.48, 9.48, 12.77], [-9.48, 6.32, 13.51], [-9.47, 9.49, 14.7], [-7.9, 6.32, 14.72], [-7.9, 8.27, 14.7], [-7.89, 10.69, 14.71], [-9.48, 6.24, 15.96], [-9.43, 9.53, 16.64], [-9.46, 6.37, 18.06], [-7.85, 9.42, 17.82], [-7.87, 11.4, 18.19], [-7.87, 7.51, 17.83], [-9.37, 9.48, 19.08], [-6.32, 6.34, 7.2], [-6.32, 9.5, 8.43], [-4.74, 6.34, 8.35], [-4.74, 8.3, 8.31], [-7.9, 4.38, 8.31], [-6.32, 6.33, 9.6], [-6.32, 9.46, 10.35], [-6.32, 6.32, 11.54], [-4.74, 9.48, 11.55], [-7.9, 5.11, 11.53], [-4.74, 7.53, 11.54], [-6.32, 9.48, 12.77], [-6.32, 6.32, 13.51], [-6.31, 9.48, 14.69], [-4.73, 6.32, 14.72], [-4.73, 8.28, 14.7], [-7.89, 4.37, 14.71], [-6.31, 6.33, 15.92], [-6.29, 9.45, 16.61], [-6.28, 6.34, 17.92], [-4.74, 9.48, 17.8], [-7.87, 5.12, 18.0], [-4.71, 7.54, 18.11], [-6.28, 9.28, 19.08], [-3.16, 6.34, 7.2], [-6.32, 3.18, 8.43], [-1.58, 6.34, 8.35], [-1.58, 8.3, 8.31], [-4.74, 4.38, 8.31], [-3.16, 6.33, 9.6], [-3.16, 9.46, 10.35], [-3.16, 6.32, 11.54], [-4.74, 3.16, 11.55], [-4.74, 5.11, 11.53], [-1.58, 7.53, 11.54], [-3.16, 9.48, 12.77], [-3.16, 6.32, 13.51], [-6.31, 3.16, 14.7], [-1.57, 6.32, 14.75], [-1.58, 8.28, 14.72], [-4.73, 4.37, 14.71], [-3.16, 6.38, 15.94], [-6.3, 3.17, 16.64], [-3.12, 6.33, 18.02], [-4.74, 3.24, 17.87], [-4.71, 5.16, 17.82], [-1.58, 7.59, 18.19], [-6.39, 3.29, 19.16], [-0.0, 0.02, 7.2], [-0.0, 3.18, 8.43], [-11.06, 6.34, 8.35], [-11.06, 8.3, 8.31], [1.58, 4.38, 8.31], [-0.0, 0.01, 9.6], [-0.0, 3.14, 10.35], [-9.48, 12.64, 11.54], [-11.06, 9.48, 11.55], [1.58, 5.11, 11.53], [-11.06, 7.53, 11.54], [0.0, 3.16, 12.77], [0.0, 0.0, 13.51], [0.01, 3.16, 14.71], [-11.05, 6.32, 14.75], [-11.05, 8.27, 14.73], [1.58, 4.37, 14.73], [3.15, 6.28, 16.0], [0.02, 3.13, 16.64], [-9.45, 12.63, 18.05], [-11.0, 9.45, 17.82], [1.56, 5.09, 18.17], [-11.03, 7.51, 17.86], [0.05, 3.15, 19.06], [-0.0, 6.34, 7.2], [-3.16, 3.18, 8.43], [1.58, 6.34, 8.35], [-1.58, 1.98, 8.31], [-1.58, 4.38, 8.31], [-0.0, 6.33, 9.6], [-3.16, 3.14, 10.35], [0.0, 6.32, 11.54], [-1.58, 3.16, 11.55], [-1.58, 5.11, 11.53], [-1.58, 1.21, 11.54], [-3.16, 3.16, 12.77], [0.0, 6.32, 13.51], [-3.16, 3.16, 14.72], [1.58, 6.32, 14.75], [-1.58, 1.95, 14.73], [-1.57, 4.37, 14.73], [0.02, 6.39, 16.0], [-3.17, 3.15, 16.66], [-0.0, 6.35, 18.05], [-1.56, 3.23, 17.83], [-1.55, 5.16, 17.77], [-1.54, 1.25, 18.19], [-3.16, 3.39, 19.12], [-3.46, 6.82, 31.19], [-1.46, 5.82, 31.08], [2.59, 5.77, 30.56], [0.47, 6.83, 30.45], [-1.63, 7.88, 29.93], [1.01, 4.58, 29.53], [-1.12, 5.65, 28.84], [-3.23, 6.7, 28.8], [0.75, 6.69, 28.21], [-9.81, 11.97, 28.14], [-1.34, 7.73, 27.5], [0.68, 4.74, 27.09], [-3.48, 6.82, 26.49], [-1.4, 5.79, 26.34], [2.55, 5.78, 25.85], [0.47, 6.83, 25.71], [-1.73, 7.9, 25.07], [1.04, 4.57, 24.69], [-1.15, 5.66, 24.05], [-3.2, 6.69, 23.84], [0.72, 6.72, 23.42], [-9.81, 11.96, 23.32], [-1.33, 7.73, 22.57], [0.67, 4.75, 22.33], [-3.57, 6.92, 21.6], [-1.37, 5.73, 21.49], [2.45, 5.82, 20.99], [0.49, 6.92, 21.04], [-1.83, 7.36, 20.05], [0.61, 4.77, 19.95], [-9.78, 9.98, 31.19], [-7.78, 8.98, 31.08], [-3.73, 8.93, 30.56], [-5.85, 9.99, 30.45], [-7.95, 11.04, 29.93], [-5.31, 7.74, 29.53], [-7.44, 8.81, 28.84], [-9.54, 9.86, 28.8], [-5.57, 9.85, 28.21], [-3.49, 8.8, 28.14], [-7.65, 10.89, 27.5], [-5.64, 7.9, 27.09], [-9.8, 9.99, 26.49], [-7.72, 8.95, 26.34], [-3.77, 8.94, 25.85], [-5.85, 9.99, 25.71], [-8.02, 11.08, 25.08], [-5.26, 7.72, 24.67], [-7.45, 8.81, 24.03], [-9.48, 9.84, 23.93], [-5.59, 9.88, 23.4], [-3.49, 8.84, 23.28], [-7.57, 10.97, 22.57], [-5.65, 7.93, 22.29], [-9.83, 10.03, 21.74], [-7.79, 8.98, 21.58], [-3.69, 9.03, 20.82], [-5.92, 9.97, 20.82], [-8.44, 11.12, 20.03], [-5.47, 7.7, 19.92], [-5.04, 3.66, 31.19], [-3.04, 2.66, 31.08], [1.01, 2.61, 30.56], [-1.11, 3.67, 30.45], [-3.21, 4.72, 29.93], [-0.57, 1.42, 29.53], [-2.7, 2.49, 28.84], [-4.81, 3.54, 28.8], [-0.83, 3.52, 28.21], [-11.39, 8.8, 28.14], [-2.92, 4.57, 27.5], [-0.9, 1.58, 27.09], [-5.06, 3.66, 26.49], [-2.98, 2.63, 26.34], [0.97, 2.62, 25.85], [-1.11, 3.67, 25.71], [-3.29, 4.78, 25.09], [-0.54, 1.39, 24.69], [-2.74, 2.5, 24.08], [-4.78, 3.53, 23.97], [-0.86, 3.51, 23.46], [-11.38, 8.81, 23.39], [-2.94, 4.53, 22.66], [-0.84, 1.53, 22.33], [-5.01, 3.66, 21.74], [-3.24, 2.71, 20.75], [0.93, 2.65, 21.17], [-1.21, 3.57, 21.2], [-3.23, 5.06, 20.25], [-0.73, 1.49, 19.92], [-11.36, 6.82, 31.19], [-9.36, 5.82, 31.08], [-5.31, 5.77, 30.56], [-7.43, 6.83, 30.45], [-9.53, 7.88, 29.93], [-6.89, 4.58, 29.53], [-9.02, 5.65, 28.84], [-11.12, 6.7, 28.8], [-7.15, 6.69, 28.21], [-5.07, 5.64, 28.14], [-9.23, 7.73, 27.5], [-7.22, 4.74, 27.09], [-11.38, 6.82, 26.49], [-9.3, 5.79, 26.34], [-5.35, 5.78, 25.85], [-7.43, 6.83, 25.71], [-9.61, 7.91, 25.1], [-6.87, 4.57, 24.65], [-9.03, 5.65, 24.1], [-11.09, 6.67, 23.89], [-7.18, 6.66, 23.41], [-5.1, 5.65, 23.27], [-9.28, 7.66, 22.67], [-7.22, 4.67, 22.17], [-11.38, 6.81, 21.6], [-9.49, 5.86, 20.62], [-5.41, 5.73, 20.97], [-7.49, 6.86, 21.13], [-9.62, 8.08, 20.31], [-7.28, 5.02, 19.8]], "largest_force_eV_per_A": 0.026}, "notes_on_the_results": {"warnings": ["Co₂Si relaxed to a volume 6% under that of the measured structure from which it started."]}, "run_times": ["structure search with the learned potential PET-MAD and D3 (240 atoms): 801 s on 16 vCPUs (AMD EPYC).", "r²SCAN+rVV10 relaxation of a slab in our DFT code, 7 runs (120 to 240 atoms): 176 to 1,049 s each on 16 vCPUs (AMD EPYC).", "r²SCAN+rVV10 single point of a slab in our DFT code, 3 runs (240 atoms): 337 to 545 s each on 60 vCPUs (AMD EPYC, Intel Xeon).", "r²SCAN+rVV10 single point of a slab in our DFT code, 4 runs (120 atoms): 147 to 211 s each on 16 vCPUs (AMD EPYC, Intel Xeon)."]}